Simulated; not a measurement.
{"formula": "I4Cl", "space_group": "P1", "property": "relaxed structure and formation energy", "method": {"name": "r²SCAN+rVV10", "program": "dft", "known_error": "On crystals of molecules or chains in our tests, it missed measured formation enthalpies by 0.07 eV per atom and volumes by 3% on average. Its competing phases and elements may have used any of our builds. Put on one zero, their energies agreed within 0.13 meV per atom in nine of ten, but about one magnetic run in fifty ended in another state."}, "notes": ["DFT took every step of the relaxation. No distortion of lower symmetry was looked for, except any that an order of spins or orbitals brings, so the crystal may be unstable against one.", "The values with spin–orbit coupling rest on a further run, with no atom moved. All the others leave it out.", "The hull is built from a list of measured and predicted phases of these elements, in the same method. Most of those were relaxed by a learned potential and then loosely by DFT, which in a few left the potential's cell as it was.", "A label such as I1 counts that element's sites, in the structure's order.", "The formation energy is relative to solid I₂ and Cl₂ molecules.", "With spin–orbit coupling a gap in r²SCAN+rVV10 is usually too narrow, so it needn't be nearer the real one than the gap without."], "caution": "Some of these results are doubtful; see the notes after them.", "structure": {"cell": {"a": 4.463, "b": 7.415, "c": 13.484, "alpha": 66.09, "beta": 84.81, "gamma": 87.69}, "sites": [["I", "1a", 0, 0, 0], ["I", "1a", 0.2746, 0.4025, -0.0913], ["I", "1a", 0.0467, 0.5709, 0.6998], ["I", "1a", -0.1777, 0.7826, 0.4804], ["I", "1a", 0.2992, 0.2704, 0.3034], ["I", "1a", 0.6091, 0.5126, 0.3962], ["I", "1a", 0.6639, 0.1257, 0.1645], ["I", "1a", 0.575, 1.159, 0.6251], ["Cl", "1a", -0.2381, 0.6716, 0.0784], ["Cl", "1a", 0.5344, -0.0962, 0.8069]], "relaxed_in": "r²SCAN+rVV10", "before_relaxation": {"source": "a calculated one from the Alexandria database", "space_group": "P1", "cell": {"a": 6.439, "b": 8.915, "c": 11.982, "alpha": 68.41, "beta": 85.82, "gamma": 78.43}, "sites": [["I", "1a", 0, 0, 0], ["I", "1a", 0.0285, 0.4831, 0.0131], ["I", "1a", 0.0636, 0.3149, 0.8309], ["I", "1a", 0.1902, 0.6149, 0.6222], ["I", "1a", 0.3088, 0.0619, 0.3345], ["I", "1a", 0.4803, 0.1926, 0.498], ["I", "1a", 0.6462, 0.05, 0.166], ["I", "1a", 0.8483, 0.8806, 0.5741], ["Cl", "1a", 0.0027, 0.6132, 0.1636], ["Cl", "1a", 0.6086, 0.3094, 0.6352]]}}, "values": {"formation_energy_eV_per_atom": -0.07, "energy_above_hull_meV_per_atom": 40, "cohesive_energy_eV_per_atom": 1.49, "band_gap_eV": 1.06, "gap_is_direct": false, "least_direct_gap_eV": 1.1, "density_g_per_cm3": 4.44, "volume_Å3_per_atom": 40.62, "magnetic_order": "none", "formation_energy_with_spin_orbit_eV_per_atom": -0.072, "band_gap_with_spin_orbit_eV": 0.94, "least_direct_gap_with_spin_orbit_eV": 1.01, "dimensions_of_bonding": 1, "is_polar": true, "nearest_neighbours_Å": {"I–Cl": 2.41, "I–I": 2.84}, "neighbours": {"I1": "1 Cl at 2.47 Å and 2 I at 2.99 and 3.00 Å", "I2, I4 and I5": "2 I at 2.84 to 3.01 Å (101 to 117° apart)", "I3 and I7": "2 I at 2.84 to 3.00 Å (174 to 175° apart)", "I6": "3 I (1 at 2.90, 1 at 3.01 and 1 at 3.13 Å)", "I8": "1 Cl at 2.41 Å and 1 I at 3.13 Å (Cl–I–I 176°)", "Cl1 and Cl2": "1 I at 2.41 to 2.47 Å"}, "lowest_mixture_of_other_formulas": [{"formula": "I3Cl", "space_group": "Pmmn", "share_of_atoms": 0.8, "formation_energy_eV_per_atom": -0.137, "structure_is_by_analogy": true}, {"formula": "I2", "share_of_atoms": 0.2}], "energy_above_that_mixture_meV_per_atom": 40}, "notes_on_the_results": {"notes": ["The crystal's relaxation moved far from the starting structure.", "The strongest bonds, judged by their lengths, form chains, and the shortest contact between those is I–Cl at 3.60 Å.", "Started from a learned potential's guess instead, DFT relaxes the crystal into another form, which isn't clearly lower.", "Another structure of this formula, one from Alexandria in space group P1 too but with its atoms arranged differently, lies 26 meV per atom above the crystal.", "No moments survive from a start with parallel spins.", "The band gap is indirect, from a point near k = (−0.35, 0.17, 0.44) to the zone-boundary point k = (0.5, 0, 0). At their nearest, the two edges' k-points lie 0.29 Å⁻¹ apart. The least direct gap lies at the zone-boundary point k = (0.5, 0, 0). Here k is in the reciprocal axes of the conventional cell.", "At its size, the gap in r²SCAN+rVV10 is typically 20 to 40% too narrow, by our tests, and can be under half the real one."]}, "run_times": {"relaxation_and_ground_state": ["The learned potential PET-MAD, first guess at the structure, which DFT may not use (10 atoms): 20 s on 4 vCPUs (Intel Xeon).", "r²SCAN+rVV10 single point, 2 runs (10 atoms): 9 s (20 k-points) and 51 s (18 k-points, spin-polarised) on 4 vCPUs.", "r²SCAN+rVV10 single point (10 atoms, 24 k-points, spin-polarised): 18 s on 16 vCPUs (Intel Xeon).", "r²SCAN+rVV10 relaxation, 8 runs (10 atoms): from 7 s (20 k-points, 2 steps) to 57 s (12 k-points, 17 steps) on 16 vCPUs, summing to 3.4 min.", "r²SCAN+rVV10 single point with band energies, 2 runs (10 atoms, 30 k-points): 14 s (bands at 30 k-points) and 16 s (bands at 123 k-points) on 16 vCPUs.", "r²SCAN+rVV10 single point with band energies (10 atoms, 30 k-points, bands at 15 k-points): 18 s on 4 vCPUs (AMD EPYC).", "r²SCAN+rVV10+SOC single point with band energies, 2 runs (10 atoms, 20 k-points): 34 s (bands at 13 k-points) and 38 s (with a search for the band edges over many further k-points) on 16 vCPUs (Intel Xeon).", "Together these used 92 vCPU-minutes."]}}